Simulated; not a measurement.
{"formula": "RhGa", "space_group": "Pm-3m", "property": "relaxed structure and ground state", "method": {"name": "HSEsol", "program": "dft", "in_general": "The crystal is relaxed with density functional theory in a plane-wave PAW code, using HSEsol, a hybrid of PBEsol with a quarter of exact exchange at short range, with spin. DFT starts from a learned potential's guess (PET-MAD or PET-OMat) where that lies near the starting structure, and from the starting structure too where the guess goes far. A few collinear magnetic orders are tried wherever a moment survives, and the relaxation keeps the starting symmetry unless such an order lowers it. All this is at 0 K, for perfectly ordered crystals, without zero-point energy, spin–orbit coupling, a Hubbard U or long-range dispersion forces. Here r²SCAN relaxes each crystal first and searches its magnetic orders. HSEsol then relaxes it again on a coarser k-mesh, and its energy is corrected to the usual mesh by the change that r²SCAN shows between the two. In HSE06, where we tested it, that leaves an error of about 2 meV per atom in an insulator, and up to 20 in a metal. Where both functionals give a crystal no moments and a gap of over 0.15 eV, and r²SCAN shows that the coarser mesh displaces its structure, that is corrected in the same way.", "caveats": ["HSEsol keeps HSE06's screening length, which HSE06's authors chose partly by its agreement with 13 solids' measured band gaps."]}, "notes": ["HSEsol began from r²SCAN's result, and ran on a coarser k-mesh. Its energy is corrected to the usual mesh by the change that r²SCAN shows between the two, which in a metal leaves it uncertain by 5 to 20 meV per atom."], "structure": {"cell": {"a": 2.974}, "sites": [["Rh", "1a", 0, 0, 0], ["Ga", "1b", 0.5, 0.5, 0.5]], "relaxed_in": "HSEsol", "starting_structure": "a measured one from the Crystallography Open Database", "before_relaxation": {"space_group": "Pm-3m", "cell": {"a": 3.003}, "sites": [["Rh", "1a", 0, 0, 0], ["Ga", "1b", 0.5, 0.5, 0.5]]}}, "values": {"volume_Å3_per_atom": 13.15, "density_g_per_cm3": 10.9, "formation_energy_eV_per_atom": -0.953, "band_gap_eV": 0.0, "magnetic_order": "none"}, "measured": ["Measured at an unlisted temperature: a = 3.003 Å (Schulz et al., Journal of Phase Equilibria, 1991; COD 1540930). The relaxed volume is 2.9% smaller."], "notes_on_the_results": {"notes": ["Relaxed RhGa: space group Pm-3m, 2 atoms in the primitive cell, 13.15 Å³ per atom, 10.90 g/cm³", "Neighbours: Rh has 8 Ga at 2.58 Å and 6 Rh at 2.97 Å. Ga has 8 Rh at 2.58 Å and 6 Ga at 2.97 Å.", "Formation energy: −0.953 eV per atom, from fcc Rh (space group Fm-3m) and α-Ga (space group Cmce).", "Magnetism: no moments. No lower state with moments came from a search in r²SCAN, or from a start with high spins in HSEsol.", "r²SCAN had relaxed the crystal to 13.54 Å³ per atom.", "Band gap (HSEsol): none, so it is a metal."]}, "run_times": {"this_calculation": ["r²SCAN single point, 6 runs (2 atoms): from 3 s (2,048 k-points, spin-polarised, light settings) to 6 s (8,788 k-points) on 4 vCPUs, summing to 28 s.", "r²SCAN relaxation, 2 runs (2 atoms): 4 s (3,456 k-points, 5 steps) and 8 s (8,788 k-points, 4 steps) on 4 vCPUs.", "HSEsol single point, 3 runs (2 atoms, 1,458 k-points): from 17 s to 47 s (spin-polarised) on 16 vCPUs (AMD EPYC), summing to 94 s.", "HSEsol relaxation (2 atoms, 1,458 k-points, 5 steps): 1.8 min on 16 vCPUs (AMD EPYC).", "Together these used 57 vCPU-minutes."]}}